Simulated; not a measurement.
{"formula": "W0.5Mo0.5C", "space_group": "P-6m2", "property": "random alloy", "of": {"alloy": "W1-xMoxC", "x": 0.5}, "method": {"name": "r²SCAN on a special quasirandom cell of 60 atoms, at 0 K and without the entropy of mixing", "program": "The DFT code, and icet 4.0 for the arrangement", "known_error": "We have no test on such alloys, and in our tests on eight alloys of two metals, the mixing energy missed the measured or fitted one by 17 meV per atom on average, and by 48 in Cu–Au."}, "notes": ["Neither end member was found to have moments, and the cell was calculated without spin.", "The distances are means over each shared site's 6 nearest atoms.", "The formation energy is relative to bcc W, bcc Mo and graphite."], "structure": {"cell": {"a": 2.912, "c": 2.827}, "sites": [[{"W": 0.5, "Mo": 0.5}, "1a", 0, 0, 0], ["C", "1d", "1/3", "2/3", 0.5]], "relaxed_in": "r²SCAN", "starting_structure": "one between the relaxed WC and MoC, both begun in the structure of WC, which is a measured one from the Crystallography Open Database"}, "values": {"mixing_energy_meV_per_atom": 1.0, "interaction_parameter_eV_per_shared_site": 0.008, "formation_energy_eV_per_atom": -0.167, "density_g_per_cm3": 12.15, "volume_Å3_per_atom": 10.38, "volume_above_vegards_law_percent": 0.0, "mean_nearest_neighbour_distances_Å": {"W–C": 2.19, "Mo–C": 2.2}}, "ground_state": {"method": "r²SCAN", "program": "dft", "energy_above_hull_meV_per_atom": 1}, "notes_on_the_results": {"notes": ["The mixing energy takes the end members on the cell's own k-points, and would be 1.0 meV per atom with them on their usual meshes. In our tests on small cells of metals, the k-points left errors of up to 4 meV per atom in the mixing energy.", "The structure is the supercell's average, in WC's symmetry, and the atoms lie up to 0.01 Å from its sites. A learned potential took the relaxation's first steps, and DFT finished it.", "Another structure of this formula, one from the Materials Project in space group Pmm2, is level with the crystal, and has nearly the same volume."]}, "run_times": {"this_property": ["r²SCAN single point, 10 runs (2 atoms): from 3 s (15×15×15 k-mesh, light settings) to 20 s (5,400 k-points) on 4 vCPUs, summing to 80 s.", "r²SCAN single point (60 atoms, 180 k-points): 2.9 min on 16 vCPUs (AMD EPYC).", "r²SCAN relaxation, 4 runs (2 atoms): from 6 s (5,202 k-points, 6 steps) to 16 s (23×23×23 k-mesh, 5 steps) on 4 vCPUs, summing to 46 s.", "r²SCAN relaxation (60 atoms, 64 k-points, 4 steps): 94 s on 16 vCPUs (AMD EPYC).", "r²SCAN single point with band energies, 2 runs (2 atoms, 14×14×14 k-mesh, bands at 642 k-points): 7 s each on 4 vCPUs.", "r²SCAN single point with density of states (2 atoms, 20×20×20 k-mesh): 12 s on 4 vCPUs (Intel Xeon 6975P-C).", "r²SCAN+SOC single point with density of states (2 atoms, 20×20×20 k-mesh): 13 s on 4 vCPUs (Intel Xeon 6975P-C).", "The learned potential PET-MAD, first guess at the structure, which DFT may not use (2 atoms): 8 s on 4 vCPUs (AMD EPYC).", "The learned potential PET-MAD, relaxations of the shaken end members, with the choice of their supercell (60 atoms): 30 s on 4 vCPUs (AMD EPYC).", "icet and the learned potential PET-MAD, search for a special quasirandom structure, and its relaxation to start DFT from (60 atoms): 27 s on 4 vCPUs (AMD EPYC).", "Together these used 87 vCPU-minutes.", "Of these, the runs added for a random alloy's supercell (methods run: r²SCAN, a learned potential) used 86 vCPU-minutes.", "A calculation may also rest on runs that weren't added for it.", "Its runs, timed or not, include those on its pure end members."]}}